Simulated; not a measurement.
{"formula": "CaBiS2Cl", "space_group": "C2/m", "property": "effective masses", "method": {"name": "r²SCAN+rVV10 without spin–orbit coupling or phonons, as the bare bands' conductivity masses, averaged over each edge's carriers at 300 K", "program": "The DFT code and BoltzTraP2 26.3.1", "known_error": "Without spin–orbit coupling, masses in compounds of Tl, Pb, Bi, Po or At can be far off, and in our tests on two lead chalcogenides were about four times the measured ones or more."}, "notes": ["A carrier's mass is the harmonic mean over directions.", "The distance to the next band is the least at one k-point, among the states within 0.1 eV of the edge.", "Spin–orbit coupling on its heavy atoms can change the masses markedly.", "Coordinates of k are in the reciprocal axes of the conventional cell.", "The remaining notes are on the crystal's structure and ground state.", "Without spin–orbit coupling, the gap in r²SCAN+rVV10 of a compound of Pb, Bi or Po can be far wider than the real one, as it is in PbTe and Bi₂Te₃.", "With spin–orbit coupling a gap in r²SCAN+rVV10 is usually too narrow, so it needn't be nearer the real one than the gap without."], "structure": {"cell": {"a": 13.199, "b": 3.992, "c": 9.893, "beta": 92.29}, "sites": [["Ca", "2a", 0, 0, 0], ["Ca", "2c", 0, 0, 0.5], ["Bi", "4i", 0.2748, 0, 0.3078], ["S", "4i", 0.0981, 0, 0.7522], ["S", "4i", 0.3566, 0, 0.552], ["Cl", "4i", 0.372, 0, 0.9123]], "relaxed_in": "r²SCAN+rVV10", "starting_structure": "a calculated one, made by putting other elements into a structure from the Materials Project or the Crystallography Open Database and relaxing it with the learned potential PET-OMat"}, "values": {"electron_mass_mₑ": 0.44, "electron_masses_by_direction_mₑ": {"along b": 0.2, "at 7° from c": 0.69, "at 7° from the normal to the bc plane": 2.6}, "electron_density_of_states_mass_mₑ": 0.65, "effective_density_of_conduction_states_at_300_K_per_cm3": 1.3e+19, "conduction_bottom_at": "zone-boundary point k = (1, 0, 0)", "distance_to_the_next_conduction_band_eV": 0.69, "hole_mass_mₑ": 2.0, "hole_masses_by_direction_mₑ": {"at 2° from the normal to the bc plane": 1.4, "along b": 1.4, "at 2° from c": 12}, "hole_density_of_states_mass_mₑ": 2.3, "effective_density_of_valence_states_at_300_K_per_cm3": 8.8e+19, "valence_top_at": "zone-boundary point k = (0, 0, 0.5)", "distance_to_the_next_valence_band_eV": 0.28}, "ground_state": {"method": "r²SCAN+rVV10", "program": "dft", "energy_above_hull_meV_per_atom": 21, "magnetic_order": "none"}, "run_times": {"this_property": ["r²SCAN+rVV10 single point with band energies, 6 runs (10 atoms, 40 k-points): from 8 s (bands at 64 k-points) to 18 s (bands at 257 k-points) on 16 vCPUs (Intel Xeon), summing to 75 s.", "BoltzTraP2, band interpolation and Boltzmann transport (10 atoms, 4 bands, 560 irreducible k-points): 37 s on 4 vCPUs (AMD EPYC).", "Together these used 22 vCPU-minutes."]}}